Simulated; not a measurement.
{"step": "CH3C(O)CHCC* → CH2C(O)CHCC* + H*", "face": "CoSi₂(111)", "about": "Part of a network of reactions for the thermal atomic layer deposition of CoSi2 on itself. The slab was cut from the crystal at rev-vdW-DF2's lattice (a = 5.349 Å), and is 10.7 Å thick, with its lowest 50% of atoms held and Si outermost. In rev-vdW-DF2 it had the lowest surface energy of 18 endings of 9 low-index faces that aren't polar, each in its smallest cell, at chemical potentials midway between those of the film's equilibria with its two neighbouring solids. In rev-vdW-DF2's tests of this slab with Cl, CO and an adatom, a finer k-mesh than the energies' moved an energy of adsorption by up to 0.02 eV (1.6%), a wider cell (where the site was the same) by 0.01 eV (1.2%), and more held layers by 0.09 eV (7.5%), where the percentages are of those energies' mean size.", "method": "Plane-wave PAW DFT in our DFT code. rev-vdW-DF2 made the structures and vibrations, from starts that learned potentials proposed, and r²SCAN+rVV10, optB88-vdW and RPBE are single points on those structures. optB88-vdW is close kin to rev-vdW-DF2, so their agreement shows little, and RPBE has no dispersion, so it binds large fragments too weakly. A star marks what is adsorbed. Each fragment is alone in its cell on a clean face, where a film that grows is crowded and rough. Energies are electronic, with no zero-point energy unless they say so. The slab is Co36Si72, with its lowest 54 atoms held, in a cell of 1.12 nm² by 27.5 Å, with a dipole correction. Its k-mesh is 2×2 shifted for structures and 3×3 shifted for energies, which are extrapolated from a Gaussian smearing of 0.2 eV. Each energy had a search for lower electronic states. rev-vdW-DF2's also tested for a magnet, and the other methods have spin only where it found one. Wavenumbers are with the slab held still, so by the reduced mass the stretch of a bond to one of its atoms is too low, by up to about half where that atom is much the lighter. Reactants and products are each at their lowest found, and apart, from runs that aren't among those timed here. Atoms count as bonded within 1.22 times the sum of their covalent radii plus 0.1 Å, and hollows of different stacking aren't told apart.", "search": "The learned potential PET-MAD began 18 scans and 40 guesses with the bonds half made, and refined the lowest, which it also tried at 24 other places. Another learned potential climbed from 32 copies of the lowest tops. DFT tried 2 of the lowest paths, and a lower one may exist. Moves between sites and conformers are taken to be faster than the step. One calculator jumped between all these structures, which is the likely cause of any warning on its trajectory's energy.", "known_errors": ["Against 15 barriers of small molecules on Ru, Rh, Ir and NiAl, derived from measurements (three are those of functionals that match molecular beams, one of them RPBE), the mean absolute error was 0.41 eV (46% of the mean size) in rev-vdW-DF2, 0.50 (55%) in r²SCAN+rVV10, 0.35 (39%) in optB88-vdW and 0.16 (18%) in RPBE. On average rev-vdW-DF2 put the 7 from the gas 0.56 eV (77%) too low, the 5 splittings on the surface 0.29 eV (31%) too low and the 3 recombinations 0.28 eV (22%) too high. In rev-vdW-DF2, 29 differences between them of over 0.2 eV (0.87 on average) were 58% off, and 86% had the right sign. So rev-vdW-DF2 missed our pass mark (0.2 eV and 25%, with differences under 50% off and 85% right in sign). RPBE met it. Trends between faces are barely tested. No measured case had a halogen, a precursor or a large ligand, or was on Mo or a silicide.", "A random 162 steps were searched again on PET-MAD alone, about three times as hard and from another seed. In rev-vdW-DF2 its top was over 0.1 eV lower (about 14% of a typical barrier) in 24, and that much higher in 11. Only 10 of the lower ones were converged saddles that lead to the products, and those were at most 0.5 eV lower.", "As a test of the program alone, VASP made r²SCAN+rVV10 single points on the same structures for 1099 steps of smaller fragments without spin. Its barriers differed from our DFT code's by a mean 0.004 eV (0.6% of their mean size), and by at most 0.03."], "outcome": "The top is a saddle that was converged on DFT's forces, with a negative curvature along its mode. DFT relaxations from its two sides gave the structures before and after it. Those could stop at 0.05 eV/Å, so either may be a shelf and no true minimum.", "top_above_the_reactants_eV": {"rev-vdW-DF2": 1.33, "r²SCAN+rVV10": 1.25, "optB88-vdW": 1.45, "RPBE": 1.74, "range": "0.49 eV, 34% of their mean size (0.20 eV without RPBE)"}, "reaction_energy_eV": {"rev-vdW-DF2": 0.55, "r²SCAN+rVV10": 0.32, "optB88-vdW": 0.6, "RPBE": 0.93, "range": "0.61 eV, 102% of their mean size (0.28 eV without RPBE)", "signs": "agree"}, "rates": {"about": "By transition-state theory, at kT/h over the highest in free energy of the top and the two sides, with no tunnelling, diffusion or count of equivalent paths. Where two fragments meet, a constant is per site, and is to be multiplied by both coverages. The adsorbate's atoms vibrate harmonically on a rigid slab, with imaginary modes and those under 50 cm⁻¹ raised to that, which understates the entropy of what is loosely bound.", "°C": [200, 300, 400], "forward": {"rev-vdW-DF2_zero_point_change_to_the_top_eV": -0.19, "rev-vdW-DF2_prefactor_over_the_top_at_300_°C_per_s": "1.4e+12", "log10_rate_constant_per_s": {"rev-vdW-DF2": [0.0, 2.1, 3.7], "r²SCAN+rVV10": [0.7, 2.8, 4.2], "optB88-vdW": [-1.3, 1.0, 2.7], "RPBE": [-4.4, -1.5, 0.6], "range": [5.1, 4.3, 3.6], "range_without_RPBE": [2.0, 1.8, 1.5]}}, "backward": {"rev-vdW-DF2_zero_point_change_to_the_top_eV": -0.06, "rev-vdW-DF2_prefactor_over_the_top_at_300_°C_per_s": "1.3e+13", "log10_rate_constant_per_s": {"rev-vdW-DF2": [5.4, 6.8, 7.7], "r²SCAN+rVV10": [3.7, 5.4, 6.6], "optB88-vdW": [4.6, 6.1, 7.2], "RPBE": [5.0, 6.5, 7.5], "range": [1.7, 1.4, 1.1], "range_without_RPBE": [1.7, 1.4, 1.1]}}}, "in_rev-vdW-DF2": {"apart": {"CH3C(O)CHCC*": "C to 2 Co and 2 Si; C to 1 Co and 1 Si; O to 1 Si", "CH2C(O)CHCC*": "C to 1 Co and 1 Si (×2); C to 1 Si; O to 1 Co and 1 Si", "H*": "H to 1 Co and 1 Si"}, "along_the_path": {"before": {"eV_against_the_top_on_the_structures_mesh": -1.36, "parting_C6–H9_Å": 1.1, "bonded": "C to 2 Co and 2 Si; C to 1 Co and 1 Si; O to 1 Si"}, "top": {"eV_against_the_top_on_the_structures_mesh": 0.0, "parting_C6–H9_Å": 1.56, "bonded": "C to 2 Co and 2 Si; C to 1 Co and 1 Si; C to 1 Co; O to 1 Si"}, "after": {"eV_against_the_top_on_the_structures_mesh": -0.59, "parting_C6–H9_Å": 3.17, "bonded": "C to 2 Co and 2 Si; C to 1 Co and 1 Si; C to 1 Co; H to 1 Co and 1 Si; O to 1 Si"}}, "at_the_top": {"bonds_to_the_slab_Å": {"C1–Si(s)": [1.82, 2.02], "C1–Co(s)": [2.02, 2.04], "C2–Si(s)": [1.89], "C2–Co(s)": [1.99], "C3–Co(s)": [2.31], "O10–Si(s)": [1.71]}, "own_bonds_Å": {"C1–C2": 1.48, "C2–C3": 1.43, "C3–C5": 1.43, "C5–C6": 1.4, "C5–O10": 1.36}, "bader_charge_e": -3.03, "bader_charges_e": {"C1": -1.46, "C2": -0.72, "C3": -0.11, "C5": 0.55, "C6": -0.07, "O10": -1.33}, "work_function_eV": {"clean": 5.15, "with_it": 4.63}, "d_band_centre_of_the_bonded_atoms_when_clean_eV": -1.26, "largest_move_of_a_slab_atom_Å": 0.75, "wavenumbers_cm-1": "1156i 113 162 214 268 297 376 419 476 491 578 593 652 696 820 852 867 898 932 962 1026 1046 1222 1271 1294 1397 1485 3036 3041 3134", "structure_Å": "C1 0.00 0.00 0.27; C2 1.07 0.68 1.02; C3 2.03 -0.11 1.74; H4 2.94 0.39 2.07; C5 1.81 -1.44 2.24; C6 2.88 -2.26 2.61; H7 3.81 -1.79 2.94; H8 2.66 -3.24 3.03; H9 3.34 -2.69 1.18; O10 0.60 -2.04 2.04; Si(s) -0.08 1.05 -1.45; Co(s) 1.85 -0.23 -0.57; Co(s) -1.87 -0.11 -0.50; Si(s) -0.08 -1.81 0.49; Si(s) 1.64 2.25 0.15"}}, "doubts": ["Some of these results are doubtful; see the notes after them."], "notes_on_the_results": {"doubts": ["CH3C(O)CHCC* moves an atom of the slab by 0.77 Å, so it doesn't simply lie on the face as that was cut."]}, "run_times": ["a search for a fragment's poses with the learned potential PET-MAD (118 atoms): 1,376 s on 16 vCPUs (AMD EPYC).", "a search for a step's saddles with the learned potential PET-MAD (118 atoms): 2,786 s on 16 vCPUs (AMD EPYC).", "rev-vdW-DF2 search for a saddle and its ends in our DFT code, with the learned potential PET-MAD choosing the steps (118 atoms): 940 s on 16 vCPUs (AMD EPYC).", "rev-vdW-DF2 relaxation of a slab in our DFT code (108 atoms): 32 s on 16 vCPUs (AMD EPYC).", "rev-vdW-DF2 single point on a slab in our DFT code, with a search for lower electronic states, 3 runs (108 to 118 atoms): 19 to 459 s each on 16 vCPUs (AMD EPYC).", "r²SCAN+rVV10 single point on a slab in our DFT code, with a search for lower electronic states, 2 runs (108 to 118 atoms): 115 to 252 s each on 16 vCPUs (AMD EPYC).", "optB88-vdW single point on a slab in our DFT code, with a search for lower electronic states, 2 runs (108 to 118 atoms): 45 to 86 s each on 16 vCPUs (AMD EPYC).", "RPBE single point on a slab in our DFT code, with a search for lower electronic states, 2 runs (108 to 118 atoms): 34 to 54 s each on 16 vCPUs (AMD EPYC).", "searches for saddles and their ends with a learned potential, and not DFT (118 atoms): 9 s on one shared H100.", "rev-vdW-DF2 force constants of an adsorbate by finite differences in our DFT code, 2 runs (118 atoms): 588 to 679 s each on 16 vCPUs (AMD EPYC)."]}